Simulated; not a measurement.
{"formula": "K2PdH4", "space_group": "I4/mmm", "property": "electronic permittivity and Born charges", "method": {"name": "HSE06 perturbation theory, with the ions held, on the structure from r²SCAN", "program": "dft", "known_error": "In our tests of HSE06 on 19 crystals without moments, the electronic permittivity was typically 2% from the measured one, and at worst 35% too low."}, "notes": ["The indices and the reflectance, at normal incidence, hold well below the gap and above the vibrations, and the polarisability is by Clausius and Mossotti's relation. A single permittivity is a mean over directions, and the single index and the reflectance follow from the mean electronic permittivity. The principal indices are listed lowest first, and the birefringence is their spread.", "Tensors have x along a and y in the plane of a and b, and a Born tensor is that of the atom at its site's listed position, with a row for each direction of the field.", "The structure's stability wasn't tested in HSE06.", "The remaining notes are on the crystal's structure and ground state.", "The gap in r²SCAN is typically 20 to 30% too narrow, by our tests."], "values": {"electronic_permittivity": 2.66, "refractive_index": 1.63, "principal_refractive_indices": [1.586, 1.652, 1.652], "birefringence": 0.066, "reflectance_below_the_gap": 0.057, "electronic_polarisability_Å3_per_formula_unit": 11.0, "electronic_permittivity_tensor": [[2.73, 0, 0], [0, 2.73, 0], [0, 0, 2.51]], "born_charges_e": [{"site": "K", "mean": 1.06, "tensor": [[1.04, 0, 0], [0, 1.04, 0], [0, 0, 1.1]]}, {"site": "Pd", "mean": -0.42, "tensor": [[-0.11, 0, 0], [0, -0.11, 0], [0, 0, -1.03]]}, {"site": "H", "mean": -0.42, "tensor": [[-0.49, -0.48, 0], [-0.48, -0.49, 0], [0, 0, -0.29]]}]}, "structure": {"cell": {"a": 5.833, "c": 7.614}, "sites": [["K", "4d", 0, 0.5, 0.25], ["Pd", "2a", 0, 0, 0], ["H", "8h", 0.1996, 0.1996, 0]], "relaxed_in": "r²SCAN", "starting_structure": "a calculated one from the Materials Project"}, "ground_state": {"method": "r²SCAN", "program": "dft", "energy_above_hull_meV_per_atom": 0, "magnetic_order": "none"}, "run_times": {"this_property": ["HSE06 single point (7 atoms, 3×3×3 k-mesh): 7 s on 16 vCPUs (AMD EPYC).", "HSE06 DFPT permittivity and Born charges with their ground state (7 atoms, 3×3×3 k-mesh, further k-points of its own for the field's response): 16 s on 16 vCPUs (AMD EPYC).", "Together these used 6.1 vCPU-minutes."]}}